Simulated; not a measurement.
{"formula": "Pa2CoC2", "space_group": "I4/mmm", "property": "relaxed structure and formation energy", "method": {"name": "r²SCAN", "program": "dft", "known_error": "On compounds of Pa to Cm in our tests, with or without rVV10, it missed over 50 measured formation enthalpies by 0.07 to 0.08 eV per atom and 147 volumes by 2.2% on average. Its competing phases and elements may have used any of our builds. Put on one zero, their energies agreed within 0.13 meV per atom in nine of ten, but about one magnetic run in fifty ended in another state."}, "notes": ["A learned potential took the relaxation's first steps, and DFT finished it. No distortion of lower symmetry was looked for, except any that an order of spins or orbitals brings, so the crystal may be unstable against one.", "The values with spin–orbit coupling rest on a further run, with no atom moved and the spins started along c. All the others leave it out. With Pa to Cm we haven't tested the coupling's effect on the formation energy against measurement, and it can differ much between functionals and between programs.", "The hull is built from a list of measured and predicted phases of these elements, in the same method. Most of those were relaxed by a learned potential and then loosely by DFT, which in a few left the potential's cell as it was.", "In our tests the cohesive energies of 22 transition metals missed by 0.4 eV per atom on average, and a compound carries its elements' errors in proportion.", "In our tests the cohesive energies of Th to Cm missed by up to 1 eV per atom.", "The states at the Fermi level are averaged over about 0.1 eV.", "Our list of phases has no other structure of this formula, so none was compared.", "Few compounds of Pa have been made, so a missing competing phase is likelier than usual.", "r²SCAN puts the magnetic metals Cr, Fe and Co too low in energy beside many of their compounds, so one that has been made can seem unstable, most of all where that element is among its competing phases. In our tests, the formation energies of CoSb, Co₂P, Zr₂Co, HfCo₂, FeGe, FeSi and Cr₃Si lay about 0.1 to 0.2 eV per atom above measured ones, but those of Pt's alloys with Cr or Fe (CrPt₃, FePt, FePt₃ and Fe₃Pt) lay about as far below.", "Protactinium has no stable isotope, so this crystal is radioactive.", "DFT can miss strong correlation in the 5f bands of protactinium, so the real states at the Fermi level may be quite different.", "r²SCAN can give a metal moments that are too large, or that the real one lacks, and can choose the wrong order."], "structure": {"cell": {"a": 3.555, "c": 12.21}, "sites": [["Pa", "4e", 0, 0, 0.3542], ["Co", "2a", 0, 0, 0], ["C", "4e", 0, 0, 0.1636]], "relaxed_in": "r²SCAN", "before_relaxation": {"source": "a guess, made by putting other elements into another crystal's structure, and relaxing or resizing it with learned potentials", "space_group": "I4/mmm", "cell": {"a": 3.555, "c": 12.009}, "sites": [["Pa", "4e", 0, 0, 0.3574], ["Co", "2a", 0, 0, 0], ["C", "4e", 0, 0, 0.1633]]}}, "values": {"formation_energy_eV_per_atom": -0.476, "energy_above_hull_meV_per_atom": 0, "cohesive_energy_eV_per_atom": 7.02, "band_gap_eV": 0.0, "states_at_fermi_level_per_eV_per_atom": 0.51, "unenhanced_sommerfeld_coefficient_mJ_per_K2_per_mol_of_atoms": 1.2, "density_g_per_cm3": 11.73, "volume_Å3_per_atom": 15.43, "magnetic_order": "antiferromagnetic", "kind_of_order_is_decided_in_this_method": true, "net_moment_μB_per_formula_unit": 0.0, "formation_energy_with_spin_orbit_eV_per_atom": -0.516, "band_gap_with_spin_orbit_eV": 0.0, "states_at_fermi_level_with_spin_orbit_per_eV_per_atom": 0.52, "dimensions_of_bonding": 3, "is_polar": false, "nearest_neighbours_Å": {"Co–C": 2.0, "Pa–C": 2.33}, "neighbours": {"Pa": "5 C (1 at 2.33 and 4 at 2.52 Å), 4 Co at 3.08 Å and 9 Pa (5 at 3.56 and 4 at 3.58 Å)", "Co": "2 C at 2.00 Å (180° apart) and 8 Pa at 3.08 Å", "C": "1 Co at 2.00 Å and 5 Pa (1 at 2.33 and 4 at 2.52 Å)"}, "shortest_distances_of_other_pairs_Å": {"Co–Co": 3.56}, "lowest_mixture_of_other_formulas": [{"formula": "PaC", "space_group": "Fm-3m", "share_of_atoms": 0.8, "formation_energy_eV_per_atom": -0.572, "structure_is_from": "the Materials Project"}, {"formula": "Co", "share_of_atoms": 0.2}], "energy_above_that_mixture_meV_per_atom": -19}, "notes_on_the_results": {"notes": ["Through its 5 C, Pa shares edges with 8 Pa, and corners with 4 Pa (Pa–C–Pa 170°). That count leaves out Co.", "The formation energy is relative to tetragonal Pa, ferromagnetic fcc Co (lower in r²SCAN than its usual form) and graphite.", "The relaxed crystal is itself among the listed phases, one built by analogy with a form of Th₂NiC₂."]}, "run_times": {"relaxation_and_ground_state": ["The learned potential PET-OMat, first guess at the structure, which DFT may not use (5 atoms): 10 s on 4 vCPUs (AMD EPYC).", "r²SCAN single point, 8 runs: from 6 s (5 atoms, 400 k-points, light settings) to 24 s (5 atoms, 1,200 k-points, spin-polarised) on 4 vCPUs (Intel Xeon), summing to 98 s.", "r²SCAN single point, 2 runs (10 atoms, spin-polarised): 5 s (600 k-points) and 18 s (288 k-points, light settings) on 16 vCPUs.", "r²SCAN relaxation (5 atoms, 512 k-points, spin-polarised, 6 steps): 25 s on 4 vCPUs (Intel Xeon).", "r²SCAN relaxation (10 atoms, 256 k-points, spin-polarised, 5 steps): 27 s on 16 vCPUs (Intel Xeon).", "r²SCAN single point (10 atoms, 200 k-points, spin-polarised, light settings): 50 s on 4 vCPUs (Intel Xeon).", "r²SCAN single point with band energies (10 atoms, 600 k-points, bands at 156 k-points, spin-polarised): 26 s on 16 vCPUs (Intel Xeon).", "r²SCAN single point with density of states (10 atoms, 128 k-points, 1,024-point k-mesh for the density of states, spin-polarised): 20 s on 16 vCPUs (Intel Xeon).", "r²SCAN+SOC single point with density of states (10 atoms, 128 k-points, 1,024-point k-mesh for the density of states): 44 s on 16 vCPUs (Intel Xeon).", "Together these used 50 vCPU-minutes."]}}